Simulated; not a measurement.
{"formula": "NaLiUF6", "space_group": "P4_2nm", "property": "relaxed structure and formation energy", "method": {"name": "r²SCAN+U (U = 1 eV on uranium)", "program": "dft", "known_error": "On oxides and halides of Ce and uranium in our tests, it missed measured formation enthalpies by 0.04 eV per atom on average."}, "notes": ["A learned potential took the relaxation's first steps, and DFT finished it. No distortion of lower symmetry was looked for, except any that an order of spins or orbitals brings, so the crystal may be unstable against one.", "The values with spin–orbit coupling rest on a further run, with no atom moved and the spins started along c. All the others leave it out.", "The hull is built from a list of measured and predicted phases of these elements, in the same method. Most of those were relaxed by a learned potential and then loosely by DFT, which in a few left the potential's cell as it was.", "The energies of the metals with a U, and of O₂, F₂ and Cl₂, each have a shift that is fitted to measured formation enthalpies.", "In our tests on fluorides of Cr and Co, the method favoured the metal's higher valence by about 0.2 eV per metal atom, which bears on the energy above the hull.", "A label such as F1 counts that element's sites, in the structure's order.", "The formation energy is relative to bcc Na, bcc Li, uranium's fitted energy and F₂'s fitted energy.", "Our list of phases has no other structure of this formula, so none was compared.", "The moments on uranium are the spins alone, without the orbital moment, which opposes the spin and is usually as large or larger. The real moments on uranium, and their order, may be quite different, or they may vanish.", "Uranium has no stable isotope, so this crystal is radioactive.", "The formation energy isn't corrected for spin–orbit coupling.", "In our tests on UO₂, CeO₂ and CeF₃, the gap in r²SCAN+U was about 1 to 3 eV too narrow (against the measured gaps in Chen and Kaltsoyannis, J. Phys. Chem. C 126, 11426, 2022; Lukens et al., Chemical Science, 2023; and Itoh et al., Journal of Luminescence, 2009).", "With spin–orbit coupling a gap in r²SCAN+U is usually too narrow, so it needn't be nearer the real one than the gap without.", "r²SCAN+U can choose the wrong magnetic order, or give one to a crystal that really has none."], "caution": "Some of these results are doubtful; see the notes after them.", "values": {"formation_energy_eV_per_atom": -3.564, "energy_above_hull_meV_per_atom": 78, "band_gap_eV": 2.25, "gap_is_direct": true, "least_direct_gap_eV": 2.25, "density_g_per_cm3": 4.97, "volume_Å3_per_atom": 14.19, "magnetic_order": "ferromagnetic", "kind_of_order_is_decided_in_this_method": false, "net_moment_μB_per_formula_unit": 2.0, "band_gap_with_spin_orbit_eV": 1.93, "dimensions_of_bonding": 3, "is_polar": true, "nearest_neighbours_Å": {"Li–F": 2.04, "U–F": 2.19, "Na–F": 2.23}, "neighbours": {"Na": "6 F (2 at 2.23, 2 at 2.24 and 2 at 2.31 Å) [NaF₆ octahedron, angles 75 to 102°]", "Li": "6 F (2 at 2.04, 2 at 2.08 and 2 at 2.14 Å) [LiF₆ octahedron, angles 78 to 99°]", "U": "6 F (4 at 2.19 and 2 at 2.20 Å) [UF₆ octahedron, angles 75 to 100°]", "F1": "1 Li at 2.14 Å, 1 U at 2.19 Å and 1 Na at 2.23 Å", "F2": "1 Li at 2.04 Å, 1 U at 2.20 Å and 1 Na at 2.24 Å", "F3": "1 Li at 2.08 Å, 1 U at 2.19 Å and 1 Na at 2.31 Å"}, "shortest_distances_of_other_pairs_Å": {"Na–Li": 3.29, "Na–U": 3.38, "Li–U": 3.4}, "lowest_mixture_of_other_formulas": [{"formula": "NaUF5", "space_group": "Pnma", "share_of_atoms": 0.778, "formation_energy_eV_per_atom": -3.773, "structure_is_from": "OQMD"}, {"formula": "LiF", "space_group": "Fm-3m", "share_of_atoms": 0.222, "formation_energy_eV_per_atom": -3.182, "structure_is_from": "the Materials Project"}], "energy_above_that_mixture_meV_per_atom": 78}, "structure": {"cell": {"a": 5.037, "c": 10.066}, "sites": [["Na", "2a", 0, 0, 0], ["Li", "2a", 0, 0, 0.3268], ["U", "2a", 0, 0, 0.6645], ["F", "4c", 0.1878, 0.1878, 0.4922], ["F", "4c", 0.1923, 0.1923, 0.1763], ["F", "4c", 0.2083, 0.2083, 0.8243]], "relaxed_in": "r²SCAN+U (U = 1 eV on uranium)", "before_relaxation": {"source": "a calculated one from the Alexandria database", "space_group": "P4_2nm", "cell": {"a": 5.141, "c": 10.158}, "sites": [["Na", "2a", 0, 0, 0], ["Li", "2a", 0, 0, 0.3223], ["U", "2a", 0, 0, 0.6629], ["F", "4c", 0.1869, 0.1869, 0.4946], ["F", "4c", 0.1964, 0.1964, 0.1749], ["F", "4c", 0.2063, 0.2063, 0.8193]]}}, "notes_on_the_results": {"notes": ["The lowest orders that were compared lie within 1 meV per magnetic atom of each other, so in this method the crystal would order only below about 10 K, if at all, unless other pairs of spins couple more strongly.", "Through its 6 F, Na shares edges with 1 Li and 1 U, and corners with 4 Li and 4 U. Through its 6 F, Li shares edges with 1 Na and 1 U, and corners with 4 Na and 4 U. Through its 6 F, U shares edges with 1 Na and 1 Li, and corners with 4 Na and 4 Li.", "The magnetic order is undecided, since the lowest states are too close to rank with confidence.", "An order of the f orbitals strains the crystal by up to 1.1% and shifts atoms by up to 0.05 Å, which is averaged out in the structure that is given.", "Occupations of the f shells' natural orbitals, out of 1 for each spin, with U = 1 eV on uranium: U, majority 1.00, 0.99, 0.12, 0.11, 0.07, 0.04 × 2 and minority 0.09, 0.08, 0.07, 0.04 × 2, 0.03, 0.00. These 5f orbitals are found without spin–orbit coupling, which would mix them, so the real states are combinations of them.", "The electrons with a U may settle in several states, and this is the lowest that a search found in this cell. The orbitals with a U have less symmetry than the starting structure, and the atoms were free to follow. An order of f orbitals can distort a crystal far more here than it really does.", "The band gap is direct, at R. Both edges of the gap belong to the majority spin. The valence bands are as high at Γ, to within 0.01 eV."]}, "run_times": {"relaxation_and_ground_state": ["The learned potential PET-OMat, first guess at the structure, which DFT may not use (18 atoms): 7 s on 4 vCPUs (Intel Xeon).", "r²SCAN+U single point, 14 runs (18 atoms): from 7 s (40 k-points, light settings) to 66 s (75 k-points, spin-polarised) on 4 vCPUs, summing to 7.4 min.", "r²SCAN+U single point, 13 runs (spin-polarised): from 11 s (18 atoms, 40 k-points, light settings) to 2.4 min (18 atoms, 144 k-points) on 16 vCPUs, summing to 9.4 min.", "r²SCAN+U search for the lowest filling of the orbitals, 3 runs (18 atoms, 8 k-points, spin-polarised, light settings): 19 to 43 s each on 4 vCPUs, summing to 94 s.", "r²SCAN+U relaxation, 2 runs (18 atoms, spin-polarised): 51 s (40 k-points, 2 steps) and 6.9 min (75 k-points, 10 steps) on 16 vCPUs (Intel Xeon).", "r²SCAN+U single point with band energies, 3 runs (18 atoms, spin-polarised): from 26 s (24 k-points, bands at 20 k-points) to 99 s (144 k-points, bands at 57 k-points) on 16 vCPUs, summing to 2.8 min.", "r²SCAN+U+SOC single point with band energies, 2 runs (18 atoms, 24 k-points): 75 s (bands at 20 k-points) and 7.8 min (with a search for the band edges over many further k-points) on 16 vCPUs (AMD EPYC).", "Together these used 8.3 vCPU-hours."]}}